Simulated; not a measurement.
{"formula": "BeSe", "space_group": "F-43m", "property": "relaxed structure and ground state", "method": {"name": "RPBE", "program": "dft", "in_general": "The crystal is relaxed with density functional theory in a plane-wave PAW code, using RPBE, a GGA functional, with spin. DFT starts from a learned potential's guess (PET-MAD or PET-OMat) where that lies near the starting structure, and from the starting structure too where the guess goes far. A few collinear magnetic orders are tried wherever a moment survives, and the relaxation keeps the starting symmetry unless such an order lowers it. All this is at 0 K, for perfectly ordered crystals, without zero-point energy, spin–orbit coupling, a Hubbard U or long-range dispersion forces."}, "values": {"volume_Å3_per_atom": 17.81, "density_g_per_cm3": 4.1, "formation_energy_eV_per_atom": -0.741, "band_gap_eV": 2.84, "least_direct_gap_eV": 4.17, "magnetic_order": "none"}, "structure": {"cell": {"a": 5.223}, "sites": [["Be", "4a", 0, 0, 0], ["Se", "4c", 0.25, 0.25, 0.25]], "relaxed_in": "RPBE", "starting_structure": "a calculated one from the Materials Project", "before_relaxation": {"space_group": "F-43m", "cell": {"a": 5.168}, "sites": [["Be", "4a", 0, 0, 0], ["Se", "4c", 0.25, 0.25, 0.25]]}}, "notes_on_the_results": {"notes": ["Relaxed BeSe: space group F-43m, 2 atoms in the primitive cell, 17.81 Å³ per atom, 4.10 g/cm³", "Neighbours: Be has 4 Se at 2.26 Å [BeSe₄ tetrahedron]. Se has 4 Be at 2.26 Å. The shortest Be–Be distance is 3.69 Å.", "Formation energy: −0.741 eV per atom, from hcp Be (space group P6_3/mmc) and trigonal Se (space group P3_121).", "Magnetism: no moments survive from a start with parallel spins.", "Band gap (RPBE): 2.84 eV, indirect, from Γ to X. The least direct gap is 4.17 eV, at Γ."]}, "run_times": {"this_calculation": ["RPBE single point, 2 runs (2 atoms): 1 s (7×7×7 k-mesh, spin-polarised) and 1 s (1,024 k-points) on 4 vCPUs (AMD EPYC).", "RPBE relaxation (2 atoms, 7×7×7 k-mesh, 4 steps): 2 s on 4 vCPUs (AMD EPYC).", "RPBE single point with band energies, 2 runs (2 atoms, 6×6×6 k-mesh): 1 s (bands at 11 k-points) and 3 s (bands at 68 k-points) on 4 vCPUs.", "Together these used 32 vCPU-seconds."]}}